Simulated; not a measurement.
{"formula": "Ca4BiNTe", "space_group": "Cmcm", "property": "refractive index and optical absorption", "method": {"name": "r²SCAN+rVV10 by independent particles, moved to HSE06's gap, without excitons, local fields, phonons or spin–orbit coupling", "program": "dft", "known_error": "In our tests on 54 crystals with direct gaps over 1.2 eV, it missed the refractive index measured below the gap by 3% on average, while Abbe numbers were about a quarter too high, and absorption near the edge was often only half the measured."}, "notes": ["If p, d or f levels of Bi and Te form a band edge, spin–orbit coupling mixes them, which can brighten a weak or forbidden transition, though not one that parity forbids, and can shrink the spread between polarisations.", "The onsets share the error of HSE06's gap. In our tests on 56 compounds of Tl, Pb or Bi, HSE06 without spin–orbit coupling missed the measured gap by 0.5 eV on average, and was usually too wide.", "Coordinates of k are in the reciprocal axes of the conventional cell.", "The remaining notes are on the crystal's structure and ground state.", "Without spin–orbit coupling, the gap in r²SCAN+rVV10 of a compound of Pb, Bi or Po can be far wider than the real one, as it is in PbTe and Bi₂Te₃.", "With spin–orbit coupling a gap in r²SCAN+rVV10 is usually too narrow, so it needn't be nearer the real one than the gap without."], "caution": "Some of these results are doubtful; see the notes after them.", "structure": {"cell": {"a": 6.768, "b": 15.988, "c": 6.774}, "sites": [["Ca", "4c", 0, 0.0943, 0.25], ["Ca", "4c", 0, 0.4029, 0.25], ["Ca", "8d", 0.25, 0.25, 0], ["Bi", "4c", 0, 0.8936, 0.25], ["N", "4c", 0, 0.2515, 0.25], ["Te", "4c", 0, 0.6067, 0.25]], "relaxed_in": "r²SCAN+rVV10", "starting_structure": "a calculated one from the Alexandria database"}, "values": {"refractive_index_at_long_wavelengths": 2.73, "electronic_permittivity": 7.44, "refractive_index_at_589_nm": 3.17, "refractive_index_at_589_nm_by_polarisation": {"along a": 3.21, "along b": 3.06, "along c": 3.24}, "birefringence_at_long_wavelengths": 0.076, "birefringence_at_589_nm": 0.18, "abbe_number": null, "onset_of_direct_absorption_at_1_per_μm_eV": 1.74, "onset_above_band_gap_eV": 0.43, "onset_of_direct_absorption_at_10_per_μm_eV": 2.57, "direct_absorption_at_589_nm_per_μm": 3.5, "efficiency_of_an_ideal_solar_cell_0.5_μm_thick_by_direct_absorption_percent": 19.4}, "ground_state": {"method": "r²SCAN+rVV10", "program": "dft", "energy_above_hull_meV_per_atom": 28, "magnetic_order": "none"}, "notes_on_the_results": {"notes": ["Every transition is moved up by 0.39 eV, which makes the least direct gap 1.70 eV, as in HSE06. The band gap in HSE06 is 1.31 eV, and without phonons nothing is absorbed between the two.", "The transition across r²SCAN+rVV10's least direct gap, at a point near k = (0, 0.44, 0), is weak: its Kane energy 2|p|²/m is 0.59 eV, as a mean over polarisations (1.8 along a, 0.00 along b and 0.00 along c). The first transition at that point whose mean Kane energy is 1 eV or more lies 0.60 eV higher.", "Some polarisation reaches 1 per μm at 1.71 eV, and at 2.31 eV all of them do, a spread of 0.60 eV. By axis, it is first reached at 1.71 eV along a, 2.31 eV along b and 1.73 eV along c.", "Up to 9 eV, the mean ε₂, smoothed, has peaks of 10 at 3.8 eV and 9.5 at 4.7 eV.", "Light of 589 nm lies above the direct gap, so the index there is the real part of a complex one, which we haven't tested and which can change fast with the wavelength. The mean index rises by 0.2379 from 656 to 486 nm, for an Abbe number of 9.1, which doesn't count, since the crystal absorbs at or near those wavelengths.", "Sunlight (AM1.5G) offers 35.6 mA/cm² above the band gap of 1.31 eV, of which a film 500 nm thick on a mirror, with no reflection at its front, absorbs 21.1 by direct transitions. With only the radiative loss of a perfect absorber with that gap, a film's efficiency would be 19.4%. With so indirect a gap a real film also absorbs with a phonon's help, as silicon does, and could be far more efficient.", "Spin–orbit coupling, which is left out, narrows the least direct gap by 0.34 eV, and may move the onsets by as much. The absorption at 589 nm could then be much stronger. A solar cell's efficiency could be far from this one."]}, "run_times": {"this_property": ["HSE06 single point with band energies (14 atoms, 48 k-points, bands at 2 k-points): 27 s on 16 vCPUs (AMD EPYC).", "r²SCAN+rVV10 single point with independent-particle optics (14 atoms, 120 k-points, 107 empty bands): 14 min on 4 vCPUs (AMD EPYC).", "r²SCAN+rVV10 single point with independent-particle optics (14 atoms, 120 k-points, 1 k-point for the optics, 62 empty bands): 19 s on 16 vCPUs (AMD EPYC).", "Together these used 70 vCPU-minutes."]}}